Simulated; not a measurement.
{"subject": "Diffusion of one S adatom on Ir(110)", "series": ["Adatoms on Ir(110), in which the adatom changes", "S adatoms on metals' fcc (110) faces, in which the substrate's metal changes"], "substrate": "The cell has Ir₈₄ and one adatom, in 10.83 × 11.49 Å at 90°, and is 23.6 Å high. It was cut from the fcc crystal (a = 3.830 Å in PBEsol), with close-packed rows along x, and its lowest 36 atoms are held. The clean slab was relaxed in each semilocal method, also from one random shake, which found nothing lower by over 0.02 eV. No other reconstruction was tried, whatever the real face does.", "method": {"PBEsol": "Plane-wave PAW in the DFT code, with a cutoff of 420 eV (the middle of a smooth one), 3 × 3 k-points centred on Γ, Gaussian smearing of 0.15 eV extrapolated to zero, and a dipole correction. Sites and saddles were run without spin, unless a test of each found a lower magnetic state. Each site and saddle is converged to 0.03 eV/Å on DFT's own forces, and each saddle's DFT curvature along its path is negative or nearly zero, unless a doubt says otherwise. Forces had an SCF tolerance of 1e-6 eV an atom, which is looser than the default. Each energy had the default, and the program's search for lower electronic states. In a magnetic slab that search keeps the order of the slab's moments.", "r²SCAN+rVV10": "Converged in the same way at its own lattice constant (+0.1%), with a cutoff of 570 eV. PBEsol's points didn't give its barriers, so it had a search of its own, from those paths.", "RPBE": "Converged in the same way at its own lattice constant (+1.5%), with a cutoff of 420 eV. PBEsol's points didn't give its barriers, so it had a search of its own, from those paths.", "search": "The learned potential PET-MAD-S v1.6.0 and then PET-OMAD-S v1.0.0, corrected to this case's 16 PBEsol points, proposed the structures. From 9 unlike places it found 2 sites and traced 5 paths between sites. Exchange with the surface's atoms isn't covered. Every energy here is DFT's, but which sites a saddle joins, and the stability of each point in other directions, rest on that corrected potential.", "left_out": "The energies have no zero-point or thermal part, and no spin–orbit coupling. The cell is neutral, and the surface has no defects but those named."}, "known_errors": ["Against 87 measured barriers on flat faces, mostly of metals, r²SCAN+rVV10's median error is 26% (0.08 eV), more often too high than too low, which misses our mark of 20%. Between cases that share an adatom or a substrate and differ by over 0.1 eV, it has the right order in 169 of 186 pairs, with a mean error of 47% of the mean difference. The measurements have errors too, and those of different laboratories sometimes differ severalfold. On the 67 that all three have, the median errors are 25% in r²SCAN+rVV10, 26% in PBEsol and 19% in RPBE.", "Against 26 measured adsorption energies of metal atoms, nearly all on metals, r²SCAN+rVV10's median error is 26% (0.53 eV; always guessing the measured median gives 15%), and it binds too strongly in 21. That misses our mark of 10%.", "A harder search from other starts, begun on another potential, was made for 24 random cases of this sort. It changed none of 31 barriers by over 0.03 eV, and 2 more had a value in only one of the searches. Rearranged structures are only met by chance, and it met one over 0.1 eV below the usual search's lowest in 1 of those cases. In one its lowest site was 1.6 eV (20%) higher.", "In 15 random cases on flat metals, two more layers with a finer k-mesh and more vacuum changed barriers by a mean of 0.01 eV (2% of their mean size) and at most 0.03 eV, and adsorption energies by a mean of 0.04 eV (1% or less of their mean size) and at most 0.14 eV. In 1 case the larger cell gave no barrier. In one more the two cells' lowest sites were unlike structures, 2.8 eV apart.", "In 11 random cases on flat metals, a wider cell changed barriers by a mean of 0.01 eV (3% of their mean size) and at most 0.07 eV, and adsorption energies by a mean of 0.04 eV (1% of their mean size) and at most 0.11 eV. In one more the two cells' lowest sites were unlike structures, 1.1 eV apart."], "meanings": "An adsorption energy is from the clean slab and the free atom, and is negative where the atom binds. A barrier for hopping is the highest saddle on the lowest route that was found from the adatom's lowest site to a copy of it, less that site's energy. A structure counts as rearranged, and not as a site, if an atom of the slab has left its place, or if the adatom lies over 2 Å below where it would touch the slab from above (by covalent radii).", "doubts": ["Some of these results are doubtful; see the notes after them."], "energies_eV": {"barrier for hopping, in the easiest direction": {"PBEsol": 0.288, "r²SCAN+rVV10": 0.254, "RPBE": 0.294}, "barrier for hopping, in any other direction": {"PBEsol": 0.32, "r²SCAN+rVV10": 0.313, "RPBE": 0.375}, "adsorption energy": {"PBEsol": -5.879, "r²SCAN+rVV10": -5.554, "RPBE": -4.89}}, "agreement_between_methods": ["The barrier for hopping spans 0.040 eV among these 3 methods, or 14% of their mean size.", "The adsorption energy spans 0.989 eV among these 3 methods, or 18% of their mean size.", "They agree on the sign of each energy that more than one of them gives."], "rates_per_second": {"about": "At 25, 100, 250 and 400 °C, for crossing one copy of that saddle from the site that its barrier counts from, by transition-state theory with no tunnelling or recrossing. Every method takes PBEsol's prefactors, which treat the adatom alone, on a held slab, as a quantum harmonic oscillator. The prefactors haven't been checked against measurements, and an error of 0.1 eV in a barrier changes a rate 49-fold at 25 °C and 5.6-fold at 400 °C.", "hopping, in the easiest direction": {"prefactor": "9.3e11, 9.6e11, 9.8e11, 9.9e11 (from vibrations of 2.4, 3.9 and 9.1 THz at the site, and 7.8 and 10.8 THz across the saddle)", "PBEsol": "1.3e7, 1.2e8, 1.7e9, 6.9e9", "r²SCAN+rVV10": "4.7e7, 3.6e8, 3.5e9, 1.2e10", "RPBE": "1.0e7, 1.0e8, 1.4e9, 6.2e9", "fastest_over_slowest": "4.7, 3.5, 2.4, 2"}, "hopping, in any other direction": {"prefactor": "1.0e12, 1.0e12, 1.1e12, 1.1e12 (from vibrations of 2.4, 3.9 and 9.1 THz at the site, and 8.2 and 9.5 THz across the saddle)", "PBEsol": "4.0e6, 5.0e7, 8.8e8, 4.3e9", "r²SCAN+rVV10": "5.3e6, 6.2e7, 1.0e9, 4.9e9", "RPBE": "4.7e5, 9.0e6, 2.6e8, 1.7e9", "fastest_over_slowest": "11, 6.9, 4, 2.9"}}, "routes_in_PBEsol": {"barrier for hopping, in the easiest direction": "The route runs across the close-packed rows. On the corrected potential the route has 2 moves, of 2.1 and 2.1 Å, and advances by (0.0, -3.8) Å.", "barrier for hopping, in any other direction": "The route runs along the close-packed rows. On the corrected potential the route has 2 moves, of 2.2 and 0.5 Å, and advances by (2.7, 0.0) Å."}, "sites_and_saddles_in_PBEsol": {"lowest site": {"place": "0.2 Å from a hollow of the trough", "nearest_neighbours_A": "1 Ir at 2.35, 2 Ir at 2.44, 2 Ir at 2.70", "height_over_the_clean_slab's_outermost_atom_A": 1.05, "most_displaced_atom_of_the_slab": "Ir, by 0.11 Å", "adatom's_Bader_charge_e": -0.31, "adatom's_Hirshfeld_moment_muB": 0.0, "change_in_the_work_function_eV": -0.01, "atoms_around_the_adatom_A": "S 0.00 0.00 0.00; Ir 0.23 0.00 -2.34; Ir -1.15 -1.90 -1.02; Ir -1.15 1.90 -1.02; Ir 1.59 -1.92 -1.03; Ir 1.59 1.92 -1.03; Ir -2.53 0.00 -2.26; Ir 2.96 0.00 -2.24"}, "saddle of the hop in the easiest direction": {"energy_over_the_lowest_site_eV": 0.288, "place": "0.9 Å from a hollow of the trough", "nearest_neighbours_A": "2 Ir at 2.23", "height_over_the_clean_slab's_outermost_atom_A": 1.52, "most_displaced_atom_of_the_slab": "Ir, by 0.09 Å", "adatom's_Bader_charge_e": -0.25, "adatom's_Hirshfeld_moment_muB": 0.0, "change_in_the_work_function_eV": 0.05, "adatom's_rough_share_of_the_motion_along_the_path": 0.97, "atoms_around_the_adatom_A": "S 0.00 0.00 0.00; Ir -1.41 -0.96 -1.44; Ir 1.41 -0.96 -1.44; Ir 0.00 0.96 -2.77; Ir 1.35 2.87 -1.51; Ir -1.35 2.87 -1.51; Ir -2.72 0.95 -2.70; Ir 2.72 0.95 -2.70; Ir 0.00 -2.89 -2.71"}, "saddle of the hop in another direction": {"energy_over_the_lowest_site_eV": 0.32, "place": "a long bridge, in the trough", "nearest_neighbours_A": "2 Ir at 2.25", "height_over_the_clean_slab's_outermost_atom_A": 1.36, "most_displaced_atom_of_the_slab": "Ir, by 0.10 Å", "adatom's_Bader_charge_e": -0.24, "adatom's_Hirshfeld_moment_muB": 0.0, "change_in_the_work_function_eV": 0.04, "adatom's_rough_share_of_the_motion_along_the_path": 0.99, "atoms_around_the_adatom_A": "S 0.00 0.00 0.00; Ir 0.00 1.85 -1.29; Ir 0.00 -1.85 -1.29; Ir 1.38 0.00 -2.62; Ir -1.39 0.00 -2.62; Ir 2.74 1.92 -1.36; Ir 2.74 -1.92 -1.36; Ir -2.75 -1.92 -1.36; Ir -2.75 1.92 -1.36"}, "other site 1": {"energy_over_the_lowest_site_eV": 0.085, "place": "a short bridge, on a row", "nearest_neighbours_A": "2 Ir at 2.19", "height_over_the_clean_slab's_outermost_atom_A": 1.76, "most_displaced_atom_of_the_slab": "Ir, by 0.12 Å", "adatom's_Bader_charge_e": -0.22, "adatom's_Hirshfeld_moment_muB": 0.0, "change_in_the_work_function_eV": 0.03, "atoms_around_the_adatom_A": "S 0.00 0.00 0.00; Ir -1.43 0.00 -1.67; Ir 1.43 0.00 -1.67; Ir 0.00 1.93 -2.98; Ir 0.00 -1.93 -2.98; Ir 2.71 1.91 -2.93; Ir -2.71 1.91 -2.93; Ir 2.71 -1.92 -2.93; Ir -2.71 -1.92 -2.93; Ir 1.35 3.83 -1.76; Ir -1.35 3.83 -1.76; Ir 1.35 -3.84 -1.76; Ir -1.35 -3.84 -1.76; Ir 4.08 0.00 -1.76; Ir -4.08 0.00 -1.76"}}, "in_the_other_searches": {"r²SCAN+rVV10": {"lowest site": {"place": "a short bridge, on a row", "nearest_neighbours_A": "2 Ir at 2.20", "size_of_the_adatom's_moment_muB": 0.0}, "saddle of the easiest hop": {"place": "0.9 Å from a hollow of the trough", "nearest_neighbours_A": "2 Ir at 2.25", "size_of_the_adatom's_moment_muB": 0.01}}, "RPBE": {"lowest site": {"place": "a short bridge, on a row", "nearest_neighbours_A": "2 Ir at 2.22", "size_of_the_adatom's_moment_muB": 0.0}, "saddle of the easiest hop": {"place": "0.8 Å from a hollow of the trough", "nearest_neighbours_A": "2 Ir at 2.28", "size_of_the_adatom's_moment_muB": 0.0}}}, "clean_surface": {"work_function_eV": {"PBEsol": 5.07, "r²SCAN+rVV10": 5.05, "RPBE": 4.83}, "top_layer's_d_band_centre_from_the_Fermi_level_eV": {"PBEsol": {"Ir": -2.09}}, "largest_Hirshfeld_moment_of_an_atom_muB": {"PBEsol": 0.0, "r²SCAN+rVV10": 0.41, "RPBE": 0.0}}, "free_atom": {"moment_muB": {"PBEsol": 2.0, "r²SCAN+rVV10": 2.0, "RPBE": 2.0}}, "notes_on_the_results": {"doubts": ["For the lowest site, saddle of the hop in the easiest direction, saddle of the hop in another direction and clean slab, the program warned in r²SCAN+rVV10 that it couldn't confirm the electronic state as the lowest.", "The clean slab is magnetic in r²SCAN+rVV10 (up to 0.41 μB on an atom), but not in PBEsol and RPBE. That magnetism may be an error of the functional, which its values then carry."]}, "run_times": ["r²SCAN+rVV10 relaxation of a bulk metal in the DFT code (1 atoms): 12 s on 8 vCPUs (AMD EPYC).", "r²SCAN+rVV10 relaxation of a clean slab (84 atoms): 2,723 s on 16 vCPUs (AMD EPYC).", "PBEsol relaxation of a bulk metal in the DFT code (1 atoms): 8 s on 8 vCPUs (AMD EPYC).", "PBEsol relaxation of a clean slab, 2 runs (84 atoms): 101 to 340 s each on 16 vCPUs (AMD EPYC).", "search for sites and paths on the learned potential PET-MAD-S v1.6.0 (85 atoms): 91 s on 8 vCPUs (Intel Xeon).", "PBEsol single points that steer the search in the DFT code, 2 runs (85 atoms): 9 to 16 s each on one H100.", "search for sites and paths on the learned potential PET-OMAD-S v1.0.0, corrected to the DFT points so far, 5 runs (85 atoms): 130 to 179 s each on 8 vCPUs (AMD EPYC, Intel Xeon).", "PBEsol points that settle a minimum, and its search for lower states, in the DFT code, 2 runs (85 atoms): 30 to 35 s each on one H100.", "PBEsol points that settle a saddle, and its search for lower states, in the DFT code, 2 runs (85 atoms): 36 to 47 s each on one H100.", "PBEsol single point of a clean slab, with the search for lower states, in the DFT code (84 atoms): 331 s on 16 vCPUs (AMD EPYC).", "PBEsol states of a free atom in the DFT code (1 atoms): 37 s on 8 vCPUs (AMD EPYC).", "PBEsol single points for the adatom's vibrations in the DFT code, 3 runs (85 atoms): 19 to 31 s each on one H100.", "r²SCAN+rVV10 single point of a clean slab, with the search for lower states, in the DFT code (84 atoms): 2,561 s on 16 vCPUs (AMD EPYC).", "r²SCAN+rVV10 states of a free atom in the DFT code (1 atoms): 321 s on 8 vCPUs (AMD EPYC).", "r²SCAN+rVV10 points that settle a minimum, and its search for lower states, in the DFT code, 2 runs (85 atoms): 82 to 97 s each on one H100.", "r²SCAN+rVV10 points that settle a saddle, and its search for lower states, in the DFT code, 2 runs (85 atoms): 93 to 109 s each on one H100.", "r²SCAN+rVV10 single points that steer the search in the DFT code (85 atoms): 22 s on one H100.", "RPBE relaxation of a bulk metal in the DFT code (1 atoms): 9 s on 8 vCPUs (AMD EPYC).", "RPBE relaxation of a clean slab, 2 runs (84 atoms): 121 to 388 s each on 16 vCPUs (AMD EPYC).", "RPBE single point of a clean slab, with the search for lower states, in the DFT code (84 atoms): 353 s on 16 vCPUs (AMD EPYC).", "RPBE states of a free atom in the DFT code (1 atoms): 31 s on 8 vCPUs (AMD EPYC).", "RPBE points that settle a minimum, and its search for lower states, in the DFT code, 2 runs (85 atoms): 34 to 44 s each on one H100.", "RPBE points that settle a saddle, and its search for lower states, in the DFT code, 2 runs (85 atoms): 43 to 50 s each on one H100."]}